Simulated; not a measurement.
{"formula": "K2SnSi3O9", "space_group": "P6_3/m", "property": "band gap under pressure", "method": {"name": "r²SCAN, from cells of slightly less and more volume with the shape and atoms relaxed, at 0 K", "program": "dft", "known_error": "In our tests of r²SCAN on nine mostly stiff crystals without moments, the gap's dE/d ln V was on average 1.0 eV from the measured one and its dE/dP 7 meV per GPa, though a soft crystal's error per GPa can be many times that."}, "notes": ["The slopes leave out spin–orbit coupling, which can change them.", "The remaining notes are on the crystal's structure and ground state.", "The gap in r²SCAN is typically 20 to 30% too narrow, by our tests."], "values": {"gap_slope_with_pressure_meV_per_GPa": 78.3, "gap_slope_with_log_volume_eV": -6.1, "least_direct_gap_slope_with_log_volume_eV": -5.64, "hydrostatic_bulk_modulus_GPa": 77.8}, "structure": {"cell": {"a": 6.871, "c": 10.054}, "sites": [["K", "4f", "1/3", "2/3", 0.0553], ["Sn", "2b", 0, 0, 0], ["Si", "6h", 0.382, 0.1261, 0.25], ["O", "6h", 0.4856, 0.3996, 0.25], ["O", "12i", 0.0155, 0.762, 0.6137]], "relaxed_in": "r²SCAN", "starting_structure": "a measured one from the Crystallography Open Database"}, "ground_state": {"method": "r²SCAN", "program": "dft", "energy_above_hull_meV_per_atom": 0, "band_gap_eV": 4.86, "band_gap_with_spin_orbit_eV": 4.86, "magnetic_order": "none"}, "notes_on_the_results": {"notes": ["With 2% less and more volume (steps of 0.02 in ln V), and the shape and atoms relaxed, the pressure changes by +1.63 and −1.48 GPa, which is a bulk modulus of 77.8 GPa. Each 1% of volume changes a by 0.40% and c by 0.20%.", "The r²SCAN gap changes by +122 meV when squeezed and by −122 meV when stretched, so dE/d ln V is −6.10 eV and dE/dP is 78.3 meV per GPa.", "The least direct gap changes by +114 meV when squeezed and by −112 meV when stretched, so its dE/d ln V is −5.64 eV and its dE/dP is 72.5 meV per GPa."]}, "run_times": {"this_property": ["r²SCAN relaxation in a fixed cell, 5 runs (30 atoms, 144 k-points): from 13 s (1 step) to 26 s (5 steps) on 16 vCPUs (AMD EPYC), summing to 95 s.", "r²SCAN single point with band energies, 3 runs (30 atoms, 48 k-points, bands at 42 k-points): 11 to 12 s each on 16 vCPUs (AMD EPYC), summing to 35 s.", "Together these used 35 vCPU-minutes."]}}